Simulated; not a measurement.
{"formula": "AgCuRe2O8", "space_group": "C2/m", "property": "orbital make-up of the electronic states", "method": {"name": "r²SCAN+rVV10, with Löwdin's projections of the states", "program": "our DFT code", "known_error": "In our tests on 61 crystals, our DFT code and VASP agreed within 0.05 eV on a centre and 1 point on a share nine times in ten, but another choice of orbitals often changes a share by 10 to 60% of itself, and typically moves a centre by 0.1 eV, or by 0.3 for an early metal's d and 0.7 for a metal's p."}, "notes": ["Our DFT code projects the states on free atoms' orbitals, made orthogonal by Löwdin's method, and our own script averages over energy, so counts and shares are approximate.", "A shell's centre is the mean energy of the middle 80% of its filled states, over all its element's atoms, and its marks are the means around their 10% and 90% points. Its count includes its share of the bonds, so a formally empty shell has one too.", "What a shell has below the lowest energy that is counted, as in the 2s bands of N, O and F, is left out, so its count can be short.", "Energies are from the valence-band top, and states are counted down to −12 eV. A shell may have gaps between its marks, so its centre is a mean and needn't be a level. Weight in a distant band can pull a mark far out, and the centre too.", "The shares of the highest filled and the lowest empty state are means over any states that are degenerate with them. Those within 0.3 eV can differ, since a flatter band nearby can outweigh that state.", "The rest of the states lies in shells that aren't named, such as most elements' outer s, or in no orbital, as between the atoms. Most metals' empty p shells aren't projected on, so their neighbours' counts and shares take in part of that weight.", "These states are calculated without spin–orbit coupling, which would split Re 5d.", "The remaining notes are on the crystal's structure and ground state.", "r²SCAN binds monovalent Cu in oxides too weakly against divalent Cu and the metal, by about 0.1 eV for each Cu atom in our test against measurement. So it makes Cu₂O unstable against CuO and Cu, though the real one is stable.", "r²SCAN+rVV10 puts Cu's and Ag's filled d levels too high, so such a compound's gap is typically 0.8 to 1.5 eV too narrow, and can close."], "caution": "The crystal's structure or ground state is in some doubt; see the notes after the results.", "structure": {"cell": {"a": 9.939, "b": 5.573, "c": 7.042, "beta": 110.28}, "sites": [["Ag", "2a", 0, 0, 0], ["Cu", "2d", 0, 0.5, 0.5], ["Re", "4i", 0.2323, 0, 0.7485], ["O", "4i", 0.206, 0, 0.9836], ["O", "4i", 0.4138, 0, 0.7854], ["O", "8j", 0.1515, 0.2514, 0.6118]], "relaxed_in": "r²SCAN+rVV10", "starting_structure": "a calculated one from the Alexandria database"}, "values": {"filled_shells": {"Ag 4d": {"electrons_per_atom": 9.8, "centre_eV": -3.74, "lower_mark_eV": -5.5, "upper_mark_eV": -2.6}, "Cu 3d": {"electrons_per_atom": 9.6, "centre_eV": -1.0, "lower_mark_eV": -3.2, "upper_mark_eV": -0.2}, "Re 5d": {"electrons_per_atom": 3.9, "centre_eV": -7.26, "lower_mark_eV": -8.1, "upper_mark_eV": -4.6}, "O 2p": {"electrons_per_atom": 4.7, "centre_eV": -5.35, "lower_mark_eV": -7.8, "upper_mark_eV": -3.3}}, "shares_within_0.3_eV_of_the_valence_band_top_percent": {"Cu 3d": 72, "O 2p": 12, "Re 5d": 9, "the rest": 7}, "shares_within_0.3_eV_of_the_conduction_band_bottom_percent": {"Re 5d": 45, "O 2p": 38, "Cu 3d": 2, "the rest": 15}, "shares_of_the_highest_filled_state_percent": {"Cu 3d": 75, "O 2p": 12, "Re 5d": 5, "the rest": 7}, "shares_of_the_lowest_empty_state_percent": {"Re 5d": 40, "O 2p": 29, "the rest": 30}}, "ground_state": {"method": "r²SCAN+rVV10", "program": "our DFT code", "energy_above_hull_meV_per_atom": 94, "magnetic_order": "none"}, "notes_on_the_results": {"notes": ["The remaining notes are on the crystal's structure and ground state.", "The crystal's relaxation moved far from the starting structure.", "The crystal's strongest bonds, judged by their lengths, formed layers before its relaxation, and now form a three-dimensional network."]}, "run_times": {"this_property": ["Our DFT code, r²SCAN+rVV10 single point with density of states (12 atoms, 144 k-points, 1,296-point k-mesh for the density of states): 49 s on 16 vCPUs (Intel Xeon)."]}}